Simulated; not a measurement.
{"formula": "V4C2PS", "space_group": "P-6m2", "property": "relaxed structure and formation energy", "method": {"name": "r²SCAN", "program": "dft", "known_error": "On compounds other than oxides and halides in our tests, it missed measured formation enthalpies by 0.06 eV per atom and volumes by 1.6% on average. Its competing phases and elements may have used any of our builds. Put on one zero, their energies agreed within 0.13 meV per atom in nine of ten, but about one magnetic run in fifty ended in another state."}, "notes": ["A learned potential took the relaxation's first steps, and DFT finished it. No distortion of lower symmetry was looked for, except any that an order of spins or orbitals brings, so the crystal may be unstable against one.", "The hull is built from a list of measured and predicted phases of these elements, in the same method. Most of those were relaxed by a learned potential and then loosely by DFT, which in a few left the potential's cell as it was.", "In our tests the cohesive energies of 22 transition metals missed by 0.4 eV per atom on average, and a compound carries its elements' errors in proportion.", "The states at the Fermi level are averaged over about 0.1 eV.", "A label such as V1 counts that element's sites, in the structure's order.", "Our list of phases has no other structure of this formula, so none was compared."], "caution": "Some of these results are doubtful; see the notes after them.", "values": {"formation_energy_eV_per_atom": -0.808, "energy_above_hull_meV_per_atom": 65, "cohesive_energy_eV_per_atom": 5.84, "band_gap_eV": 0.0, "states_at_fermi_level_per_eV_per_atom": 0.53, "unenhanced_sommerfeld_coefficient_mJ_per_K2_per_mol_of_atoms": 1.26, "density_g_per_cm3": 5.43, "volume_Å3_per_atom": 11.11, "magnetic_order": "ferromagnetic", "kind_of_order_is_decided_in_this_method": false, "net_moment_μB_per_formula_unit": 0.16, "dimensions_of_bonding": 3, "is_polar": false, "nearest_neighbours_Å": {"V–C": 2.05, "V–P": 2.42, "V–S": 2.44}, "neighbours": {"V1": "3 C at 2.05 Å, 3 S at 2.44 Å and 10 V (3 at 2.73, 6 at 3.09 and 1 at 3.33 Å) [VC₃S₃ octahedron, angles 79 to 98°]", "V2": "3 C at 2.07 Å, 3 P at 2.42 Å and 10 V (3 at 2.73, 6 at 3.09 and 1 at 3.27 Å) [VC₃P₃ octahedron, angles 79 to 96°]", "C": "6 V (3 at 2.05 and 3 at 2.07 Å)", "P": "6 V at 2.42 Å", "S": "6 V at 2.44 Å"}, "lowest_mixture_of_other_formulas": [{"formula": "V2CP", "space_group": "P6_3/mmc", "share_of_atoms": 0.5, "formation_energy_eV_per_atom": -0.783, "structure_is_from": "the Materials Project"}, {"formula": "VS", "space_group": "P6_3/mmc", "share_of_atoms": 0.25, "formation_energy_eV_per_atom": -1.319, "structure_is_from": "the Materials Project"}, {"formula": "V6C5", "space_group": "P3_112", "share_of_atoms": 0.229, "formation_energy_eV_per_atom": -0.662, "structure_is_from": "the Materials Project"}, {"formula": "C", "share_of_atoms": 0.021}], "energy_above_that_mixture_meV_per_atom": 65}, "structure": {"cell": {"a": 3.092, "c": 10.736}, "sites": [["V", "2g", 0, 0, 0.3449], ["V", "2h", "1/3", "2/3", 0.1525], ["C", "2i", "2/3", "1/3", 0.2507], ["P", "1a", 0, 0, 0], ["S", "1d", "1/3", "2/3", 0.5]], "relaxed_in": "r²SCAN", "before_relaxation": {"source": "a calculated one from the Open Quantum Materials Database", "space_group": "P-6m2", "cell": {"a": 3.077, "c": 10.875}, "sites": [["V", "2g", 0, 0, 0.3459], ["V", "2h", "1/3", "2/3", 0.1534], ["C", "2i", "2/3", "1/3", 0.251], ["P", "1a", 0, 0, 0], ["S", "1d", "1/3", "2/3", 0.5]]}}, "notes_on_the_results": {"notes": ["Its moments are too faint for the states to be ranked, so the kind of order isn't decided.", "Through its 3 C and 3 S, V1 shares a face with 1 V, edges with 9 V, and corners with 9 V (V–C/S–V 137 to 179°). Through its 3 C and 3 P, V2 shares a face with 1 V, edges with 9 V, and corners with 9 V (V–C/P–V 137 to 179°).", "The formation energy is relative to bcc V, graphite, black P (measured enthalpies usually start from red P or else from white P, which lies higher) and orthorhombic S₈.", "DFT often gives a metal weak moments that the real one lacks, so this one's may not be real."]}, "run_times": {"relaxation_and_ground_state": ["The learned potential PET-OMat, first guess at the structure, which DFT may not use (8 atoms): 16 s on 4 vCPUs (AMD EPYC).", "r²SCAN single point, 10 runs (8 atoms): from 9 s (676 k-points, light settings) to 29 s (1,280 k-points, spin-polarised) on 4 vCPUs (AMD EPYC), summing to 3.1 min.", "r²SCAN single point, 2 runs (16 atoms, 392 k-points, spin-polarised, light settings): 17 to 20 s each on 16 vCPUs (AMD EPYC).", "r²SCAN relaxation (8 atoms, 576 k-points, spin-polarised, 7 steps): 19 s on 16 vCPUs (AMD EPYC).", "r²SCAN single point with band energies (8 atoms, 1,280 k-points, bands at 204 k-points, spin-polarised): 18 s on 16 vCPUs (AMD EPYC).", "Together these used 33 vCPU-minutes."]}}